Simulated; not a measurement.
{"property": "adsorption energy", "adsorbate": "MeOH", "adsorbate_name": "methanol", "adsorbate_formula": "CH4O", "surface": "bare bixbyite Y₂O₃(111)", "series": ["Adsorption of water and the alcohols, ROH, on bare bixbyite Y₂O₃(111), changing the group R", "Adsorption of MeOH on bare oxides, changing the oxide", "Adsorption of MeOH on bixbyite Y₂O₃(111), changing how the surface is ended"], "definition": "The energy of the slab with one adsorbate, less those of the relaxed clean slab and the free adsorbate, so that a negative one means binding. It has no zero-point, thermal or spin–orbit term.", "method": "Plane-wave PAW DFT, with a dipole correction and Gaussian smearing of 0.01 eV, extrapolated to none. r²SCAN+rVV10 relaxed the slabs at a cutoff of 570 eV with the Γ point. rev-vdW-DF2, RPBE-D3, HSE06-D3 and ωB97M-V are self-consistent single points on those structures, at 510 eV (570 for ωB97M-V). D3 is the dftd3 library's, with zero damping for RPBE and Becke–Johnson damping for HSE06. The free adsorbate is in a box, at Γ. The DFT code's cutoffs are the middle of a smooth edge, and its single points have its search for lower electronic states. The slab's runs have no spin, and that with the adsorbate was tested for a magnetic state.", "slab": "The slab was cut from the bulk crystal, with 3 trilayers, of which the lowest is held. Its back is bare and relaxed. Its cell has 72 O and 48 Y, and one adsorbate on one side, which is 0.52 per nm².", "search": "The learned potential PET-MAD with D3 proposed poses from 80 starts and 48 further moves, and a second search proposed other sites for a product. DFT took a few steps in 11 trials, and went on to relax 6. The search was for the whole molecule, and didn't look for its reactions, whose products may lie much lower. Starts were put in contact, so a barrier may lie between the gas and a structure here.", "known_errors": "Against 25 measured energies of small molecules on bare MgO, TiO₂ and ZnO, r²SCAN+rVV10 passed our check. It missed them by 0.12 eV on average (20% of their mean), always binding too strongly, and changes between like cases by 0.08 eV (23%). The other methods' errors in the energies were 9% in rev-vdW-DF2, 17% in RPBE-D3, 24% in HSE06-D3 and 19% in ωB97M-V. In 76 adsorptions of molecules on silicon and, less often, its oxide and nitride, mostly weak ones, the mean differences from our values corrected to CCSD(T) were 8% (0.05 eV) for r²SCAN+rVV10, 10% for rev-vdW-DF2, 12% for ωB97M-V, 15% for RPBE-D3 and 17% for HSE06-D3. In 70 random cases, two searches that were at least as thorough as this one differed by over 0.05 eV in five (by up to 1.2 eV, or about 50%), and in a sixth only one of them found a minimum with the molecule whole. So a lower structure is missed in a few per cent or more. In 25 cases, 1.3 to 2 times the area moved the energy by 0.02 eV on average (1%), and 0.19 at most. In 27 cases on nine crystalline faces, a slab half as thick again moved it by 0.01 eV on average (1%) and 0.08 at most, but on rutile TiO₂(110) the thickness moved it by up to 0.3 eV (12%).", "adsorption_energy_eV": {"r²SCAN+rVV10": -1.13, "rev-vdW-DF2": -1.03, "RPBE-D3": -0.9, "HSE06-D3": -1.12, "ωB97M-V": -1.09}, "agreement": "The 5 functionals agree on the sign. They span 0.23 eV, or 20% of r²SCAN+rVV10's value.", "lower_product_from_another_start": {"about": "So in r²SCAN+rVV10 the whole adsorbate is at best metastable. The barrier to this wasn't calculated and may be high, and other products may lie lower.", "binding": "It is split into CH3O (bonded to the surface's Y) and H (bonded to the surface's O). Within the adsorbate 1 O–H bond opened.", "energy_from_the_same_zero_eV": {"r²SCAN+rVV10": -2.45, "rev-vdW-DF2": -2.22, "RPBE-D3": -2.06, "HSE06-D3": -2.4, "ωB97M-V": -2.57}}, "log10_of_the_desorption_rate_per_s": {"about": "Only an estimate, which takes the binding energy for the barrier. Its prefactor of 1e15 per second is assumed, and could be off by two or three powers of ten. Each 0.1 eV of error in the energy is about another, and r²SCAN+rVV10 mostly binds too strongly, so the true rate is probably higher, and may lie outside the range. A reaction may come first.", "150 °C": {"r²SCAN+rVV10": 2, "range_over_the_functionals": [2, 4]}, "300 °C": {"r²SCAN+rVV10": 5, "range_over_the_functionals": [5, 7]}}, "in_r²SCAN+rVV10": {"geometry": {"about": "A bond here is a distance within 0.4 Å of the sum of two covalent radii, or 0.3 Å with H.", "binding": "Its O is bonded to 1 Y of the surface; 1 of its H is bonded to 1 Y of the surface. It donates 1 hydrogen bond.", "bonds_to_the_surface": {"adsorbate O (which had bonds to 1 C and 1 H) to surface Y (which had bonds to 5 O)": {"ang": [2.43], "bond_index_ICOBI": [0.27]}, "adsorbate H (which had bonds to 1 O) to surface Y (which had bonds to 5 O)": {"ang": [2.39], "bond_index_ICOBI": [0.02]}}, "hydrogen_bonds_ang": [{"adsorbate O–H···O": 1.59}], "height_of_its_lowest_O_over_the_outermost_O_ang": 1.38, "its_most_changed_bonds_free_and_adsorbed_ang": {"O–H": [[0.96, 1.021]], "C–O": [[1.42, 1.431]], "C–H": [[1.095, 1.089], [1.088, 1.092], [1.095, 1.093]]}, "angles_free_and_adsorbed_deg": {"at its bonded O": [[108.1], [110.4]]}, "largest_move_in_the_slab_but_for_H_ang": {"O": 0.09}, "shortest_distance_to_its_periodic_images_ang": 13.02}, "parts_of_the_energy_eV": {"straining_the_slab": 0.1, "straining_the_adsorbate": 0.1, "joining_the_two_in_those_shapes": -1.33}, "rVV10's_term_within_the_whole_eV": -0.15, "bader_charges_e": {"net_on_the_adsorbate's_atoms": -0.05, "at_its_closest_bonds_before_and_after": {"adsorbate O (which had bonds to 1 C and 1 H)": [-1.11, -1.24], "adsorbate H (which had bonds to 1 O)": [0.56, 0.62], "surface Y (which had bonds to 5 O)": [2.18, 2.2]}}, "dipole_of_the_free_adsorbate_debye": 1.6, "shift_of_the_vacuum_level_on_adsorption_eV": -0.12, "vibrations": {"about": "Harmonic and unscaled. The slab is fixed but for atoms bonded to the adsorbate (unless 6.5 or more times as heavy as their partner), so some modes are partly the slab's. The zero-point change is with all of it fixed. The adsorbed list has only modes with over 12% of their kinetic energy on the adsorbate. Modes against the surface are rough, and those under 100 cm⁻¹ aren't listed.", "free_per_cm": [3829, 3113, 3035, 2982, 1507, 1494, 1472, 1373, 1172, 1082, 1041, 301], "adsorbed_per_cm": [3114, 3082, 3009, 2699, 1497, 1488, 1475, 1415, 1180, 1157, 1055, 1022, 276, 235, 224, 212, 175, 126], "change_of_zero_point_energy_on_adsorption_eV": 0.04}, "structure": {"about": "In Å, from the slab's nearest atom, with z along the outward normal.", "cell_ang": [[14.966, 0.0, 0.0], [-7.483, 12.961, 0.0], [0.0, 0.0, 25.0]], "adsorbate": ["C 0.06 -2.12 2.81", "O -0.67 -1.80 1.62", "H -0.26 -1.50 3.64", "H -0.13 -3.17 3.04", "H 1.14 -2.00 2.65", "H -0.38 -0.88 1.27"], "nearest_atoms_of_the_slab": ["O 0.00 0.00 0.00", "Y 0.16 -2.26 -0.61", "O 1.81 -3.44 0.23", "Y -2.03 0.62 -0.58", "O -1.89 -1.61 -1.42", "Y 1.97 0.72 -0.80", "O 1.82 -1.43 -1.81", "O 3.61 -0.31 0.25", "O -0.27 -4.23 -1.56", "Y 3.59 -2.39 -0.52"]}}, "orbital_levels_from_the_vacuum_eV": {"about": "A thin slab's edges differ from a thick crystal's, and may be those of either face. An empty level within 1.2 eV of the vacuum is left out.", "r²SCAN+rVV10": {"clean_slab_over_the_whole_zone": {"highest_filled": -5.7, "lowest_empty": -2.19}, "free_adsorbate": {"highest_filled": -6.6}, "with_the_adsorbate_on_the_mesh": {"highest_filled": -5.59, "lowest_empty": -2.06, "shares_of_those_on_the_adsorbate": [0.0, 0.01]}}, "HSE06": {"clean_slab_over_the_whole_zone": {"highest_filled": -6.37, "lowest_empty": -1.99}, "free_adsorbate": {"highest_filled": -7.58}, "with_the_adsorbate_on_the_mesh": {"highest_filled": -6.26, "lowest_empty": -1.86, "shares_of_those_on_the_adsorbate": [0.0, 0.02]}}}, "runs_below": "They are those on the slab with its adsorbate, and any that ran out of memory. The references' had like inputs, and are left out with their warnings. The first steps were stopped after six on purpose, which the DFT code can call a failure.", "run_times": ["search for poses with the learned potential PET-MAD-S 1.6.0 and D3 (126 atoms): 1,699 s on 16 vCPUs (AMD EPYC).", "r²SCAN+rVV10 first steps from several poses in the DFT code, 4 runs (126 atoms): 131 to 521 s each on 8 vCPUs (AMD EPYC).", "r²SCAN+rVV10 relaxation, 6 runs (126 atoms): 223 to 608 s each on 8 vCPUs (AMD EPYC).", "relaxations with a learned potential, and not DFT (126 atoms): 22 s on one shared H100.", "r²SCAN+rVV10 forces at displaced structures, for vibrations, in the DFT code (126 atoms): 1,966 s on 8 vCPUs (AMD EPYC).", "run in the DFT code that needed more memory, 2 runs: 224 to 239 s each on 8 vCPUs (AMD EPYC).", "r²SCAN+rVV10 single point, 2 runs (126 atoms): 174 to 259 s each on 16 vCPUs (AMD EPYC, Intel Xeon).", "rev-vdW-DF2 and RPBE single points, 2 runs (126 atoms): 65 to 96 s each on 8 vCPUs (AMD EPYC).", "HSE06 single point (126 atoms): 16 s on one H200.", "ωB97M-V single point, 2 runs (126 atoms): 31 to 33 s each on one H200.", "HSE06 single point (126 atoms): 25 s on one H100."]}